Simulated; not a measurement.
{"formula": "Mg4ZrZn5", "space_group": "P4/mmm", "property": "orbital make-up of the electronic states", "method": {"name": "r²SCAN, with Löwdin's projections of the states", "program": "our DFT code", "known_error": "In our tests on 61 crystals, our DFT code and VASP agreed within 0.05 eV on a centre and 1 point on a share nine times in ten, but another choice of orbitals often changes a share by 10 to 60% of itself, and typically moves a centre by 0.1 eV, or by 0.3 for an early metal's d and 0.7 for a metal's p."}, "notes": ["Our DFT code projects the states on free atoms' orbitals, made orthogonal by Löwdin's method, and our own script averages over energy, so counts and shares are approximate.", "A shell's centre is the mean energy of the middle 80% of its filled states, over all its element's atoms, and its marks are the means around their 10% and 90% points. Its count includes its share of the bonds, so a formally empty shell has one too.", "In our tests against measurement (in arXiv:1505.05245 and arXiv:2007.11150), r²SCAN put the d states of Zn and Cd 1.6 to 3.2 eV too high.", "Energies are from the Fermi level, and states are counted down to −17 eV. A shell may have gaps between its marks, so its centre is a mean and needn't be a level. Weight in a distant band can pull a mark far out, and the centre too.", "Densities of states are of both spins, and are converged to about 5%, except beside narrow peaks and in dips. Those at the Fermi level are averaged over about 0.1 eV, so beside a steep edge they take in its tail."], "caution": "Some of these results are doubtful; see the notes after them.", "structure": {"cell": {"a": 3.223, "c": 16.802}, "sites": [["Mg", "2g", 0, 0, 0.2037], ["Mg", "2g", 0, 0, 0.4014], ["Zr", "1a", 0, 0, 0], ["Zn", "1d", 0.5, 0.5, 0.5], ["Zn", "2h", 0.5, 0.5, 0.1064], ["Zn", "2h", 0.5, 0.5, 0.3022]], "relaxed_in": "r²SCAN", "starting_structure": "a calculated one from the Alexandria database"}, "values": {"filled_shells": {"Zr 4d": {"electrons_per_atom": 3.7, "centre_eV": -1.7, "lower_mark_eV": -4.8, "upper_mark_eV": -0.3}, "Zn 3d": {"electrons_per_atom": 10.0, "centre_eV": -7.64, "lower_mark_eV": -7.9, "upper_mark_eV": -7.4}}, "states_at_the_fermi_level_per_eV_per_atom": 0.31, "mean_states_per_eV_per_atom_in_ranges_from_the_fermi_level": {"−1.5 to 0 eV": 0.39, "−0.3 to 0 eV": 0.32, "0 to 0.3 eV": 0.33, "0 to 1.5 eV": 0.34}, "shares_at_the_fermi_level_percent": {"Zr 4d": 30, "Zn 3d": 1, "the rest": 69}, "states_at_the_fermi_level_per_eV_per_atom_of_its_element": {"Zr 4d": 0.93, "Zn 3d": 0.005}}, "ground_state": {"method": "r²SCAN", "program": "our DFT code", "energy_above_hull_meV_per_atom": 68, "magnetic_order": "none"}, "notes_on_the_results": {"notes": ["Within 1.5 eV of the Fermi level the density of states, per eV and atom and averaged over about 0.1 eV, is highest (0.46) at −0.65 eV. Within 1.5 eV of the Fermi level it is lowest (0.28) at +0.85 eV.", "The rest of the states lies in shells that aren't named, such as most elements' outer s, or in no orbital, as between the atoms. At the Fermi level it is so large that the named shells are a poor description. Most metals' empty p shells aren't projected on, so their neighbours' counts and shares take in part of that weight."]}, "run_times": {"this_property": ["Our DFT code, r²SCAN single point with density of states (10 atoms, 363 k-points, 1,600-point k-mesh for the density of states): 13 s on 16 vCPUs (AMD EPYC)."]}}